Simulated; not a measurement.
{"formula": "TiRh", "space_group": "P4/mmm", "property": "sound speeds, the Debye temperature, and rough estimates of the thermal conductivity", "method": {"name": "Christoffel's equation for sound, starting from the crystal as relaxed in r²SCAN", "program": "VASP 6.6.1", "run_in": "r²SCAN", "by_quantity": ["Debye temperature, longitudinal speed of sound, transverse speed of sound: r²SCAN, from the elastic constants"], "in_general": "The elastic constants, from strained cells in the ground state's own method, give the speeds and the Debye temperature. Cahill's model gives the conductivity of a glass, and Slack's formula a rough one for the crystal, with no scattering calculated and the anharmonicity guessed from Poisson's ratio. In our test on 51 measured crystals, with r²SCAN's elastic constants, Slack's was typically off by a factor of 2.6, either way. The ground state's own program gives the stresses. Our own scripts fit the elastic constants to them, and apply the published formulas."}, "values": {"longitudinal_sound_speed_of_a_polycrystal_in_km/s": 5.67, "shear_sound_speed_of_a_polycrystal_in_km/s": 2.47, "Debye_mean_of_the_sound_speeds_in_km/s": 2.79, "highest_sound_speed_in_any_direction_in_km/s": 5.73, "lowest_sound_speed_in_any_direction_in_km/s": 2.3, "acoustic_impedance_of_a_polycrystal_in_MRayl": 48.2, "Debye_temperature_from_the_elastic_constants_in_K": 339, "least_lattice_thermal_conductivity_at_300_K_by_Cahill's_model_in_W/(m_K)": 0.87, "lattice_thermal_conductivity_at_300_K_by_Slack's_formula_in_W/(m_K)": null}, "structure": {"cell": {"a": 2.943, "c": 3.402}, "sites": [["Ti", "1a", 0, 0, 0], ["Rh", "1d", 0.5, 0.5, 0.5]], "relaxed_in": "r²SCAN", "starting_structure": "a calculated one from the Materials Project"}, "notes_on_the_results": {"notes": ["Sound, from the elastic constants by VASP's r²SCAN: in a polycrystal 5.67 km/s lengthwise and 2.47 in shear, from a bulk modulus of 204 GPa, a shear modulus of 51.8 GPa and a density of 8.50 g/cm³. Its acoustic impedance is 48.2 MRayl.", "The three waves' speeds in km/s are 5.59, 2.55 and 2.44 along a; 5.73, 2.55 and 2.55 along c. Over all directions they range from 2.30 to 5.73.", "Debye temperature: 339 K, from a mean speed of 2.79 km/s, which is over the single crystal's directions and weights the slowest waves most.", "Cahill's model gives 0.87 W/(m K) at 300 K for the conductivity that its lattice would have as a glass, which is roughly the least that it could have.", "In r²SCAN it is a metal, whose electrons carry and scatter heat, so Slack's estimate is left out."]}, "run_times": {"this_calculation": ["The learned potential PET-OMat, finite-difference Hessian to precondition DFT's relaxation, 5 runs (4 atoms): 1 s each on 4 vCPUs (AMD EPYC), summing to 5 s.", "VASP, r²SCAN relaxation in a fixed cell for the elastic constants, 5 runs (4 atoms, 6,875 k-points, spin-polarised, 1 step): 8.3 to 38 min each on 32 vCPUs, summing to 1.8 h.", "Together these used 58 vCPU-hours."]}}